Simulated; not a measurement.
{"formula": "Th2Cr2C3", "space_group": "C2/m", "property": "electric field gradients and quadrupole couplings", "method": {"name": "r²SCAN", "program": "dft", "known_error": "In our tests on 74 crystals, none a known magnet or with a U, 83 quadrupole couplings lay typically 10% from the measured ones, but small ones can be far off, and in four salts with nearly degenerate d orbitals Fe's Mössbauer splittings were mostly 1.6 to 3 times too large."}, "notes": ["The gradients are for atoms at rest. Vzz is the tensor's principal value of largest size. A coupling is the size of eQVzz/h, for the isotope's tabulated quadrupole moment Q (Stone, IAEA, INDC(NDS)-0833, 2021). A site's number counts its element's sites in the structure's order.", "Spin–orbit coupling is left out, which can move the gradients at and beside Th. In our tests it moved some heavy elements' by next to nothing, and Bi's in Bi₂Se₃ by over half.", "We haven't compared a gradient at Th with measurement, so the known error doesn't cover it.", "The gradients are those of the magnetic state, whose order, uneven filling of the orbitals or slight distortion can give a site a gradient or an asymmetry that the structure's symmetry forbids. Where it makes a site's atoms differ, the largest is given. An NQR line leaves out the hyperfine field of that order, which would split it.", "The remaining notes are on the crystal's structure and ground state.", "r²SCAN puts the magnetic metals Cr, Fe and Co too low in energy beside many of their compounds, so one that has been made can seem unstable, most of all where that element is among its competing phases.", "r²SCAN can give a metal moments that are too large, or that the real one lacks, and can choose the wrong order."], "caution": "Some of these results are doubtful; see the notes after them.", "structure": {"cell": {"a": 11.842, "b": 3.439, "c": 5.688, "beta": 116.37}, "sites": [["Th", "4i", 0.398, 0, 0.1846], ["Cr", "4i", 0.1651, 0, 0.3276], ["C", "2a", 0, 0, 0], ["C", "4i", 0.2529, 0, 0.7187]], "relaxed_in": "r²SCAN", "starting_structure": "a calculated one from the Alexandria database"}, "values": {"sites": {"Th": {"Vzz_1e21_V_per_m2": 53.1, "asymmetry": 0.85, "isotope": "229Th", "quadrupole_coupling_size_MHz": 3996, "highest_NQR_line_MHz": 1082}, "Cr": {"Vzz_1e21_V_per_m2": -6.98, "asymmetry": 0.27, "Vzz_axis": "towards a neighbouring C", "isotope": "53Cr", "quadrupole_coupling_size_MHz": 25.3, "highest_NQR_line_MHz": 12.8}, "C1": {"Vzz_1e21_V_per_m2": 1.03, "asymmetry": 0.54}, "C2": {"Vzz_1e21_V_per_m2": -0.69, "asymmetry": 0.94}}}, "ground_state": {"method": "r²SCAN", "program": "dft", "energy_above_hull_meV_per_atom": 45, "magnetic_order": "antiferromagnetic"}, "notes_on_the_results": {"notes": ["By Löwdin's projections, Cr's d orbitals hold 4.94 electrons, and dxy + dx²−y² − (dxz + dyz)/2 − dz² is −0.05, with z along the axis of Vzz. These counts move charge from anions to cations, so they compare only between sites with like neighbours, and to about 0.03 electron. A positive imbalance makes Vzz more positive, but uneven p orbitals, which aren't counted, often outweigh it.", "At Th, C1 and C2, a coarser mesh of k-points may change the gradient by up to a quarter, or by 0.04 × 10²¹ V/m² where it is small.", "Where the asymmetry is near 1, Vzz's sign and axis say little."]}, "run_times": {"this_property": ["r²SCAN single point with electric field gradients, 2 runs (14 atoms, spin-polarised): 88 s (480 k-points) and 2.9 min (960 k-points) on 16 vCPUs (Intel Xeon).", "r²SCAN single point (14 atoms, 480 k-points, spin-polarised): 1.7 min on 16 vCPUs (Intel Xeon).", "Together these used 97 vCPU-minutes."]}}